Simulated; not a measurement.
{"formula": "LaAu3In4", "space_group": "P4/mmm", "property": "surface energy and work function", "of": {"face": "(0 0 1)", "termination": "half a plane of Au, with 2 In at 1.68 Å beneath it as cut"}, "method": {"name": "r²SCAN on a slab", "program": "dft", "known_error": "In our r²SCAN tests, work functions were 0.2 eV too low on average and up to 0.7 (37 faces of 16 crystals), and five elements' mean surface energies within 21% of measurement; compounds' are untested."}, "notes": ["The surface stress is rough: in our test on one face of a metal, it went from 0.8 to 1.9 N/m with the mesh and the thickness.", "The cut leaves half of one plane on each side, and a face that ends in a whole plane can have very different values.", "The cut breaks 19.5 Au–In (2.82 Å) and 9.8 In–In (3.37 Å) bonds per nm², for the two new faces together.", "The slab is bare and stoichiometric. A learned potential (PET-OMat) chose its cut and starting positions, from which r²SCAN relaxed it. A reconstruction may have been missed, and no other thickness was tried.", "The values leave out spin–orbit coupling."], "values": {"surface_energy_J_per_m2": 1.04, "work_function_eV": 4.58, "tensile_surface_stress_averaged_over_directions_N_per_m": 0.2, "outer_atoms_move_out_from_slab_middle_A": {"Au": -0.45}}, "structure": {"cell": {"a": 4.527, "c": 9.305}, "sites": [["La", "1a", 0, 0, 0], ["Au", "1b", 0, 0, 0.5], ["Au", "2h", 0.5, 0.5, 0.1437], ["In", "4i", 0, 0.5, 0.3191]], "relaxed_in": "r²SCAN", "starting_structure": "a calculated one from the Alexandria database", "slab": {"atoms": 32, "thickness_A": 18.6, "surface_cell": {"a": 6.4, "b": 6.4, "gamma": 90.0}}}, "ground_state": {"method": "r²SCAN", "program": "dft", "energy_above_hull_meV_per_atom": 2, "magnetic_order": "none"}, "notes_on_the_results": {"notes": ["Another cut of this face gives 1.11 J/m², as the mean of its two sides."]}, "run_times": {"this_property": ["The learned potential PET-OMat, first guess at the structure, which DFT may not use (8 atoms): 10 s on 4 vCPUs (Intel Xeon).", "The learned potential PET-OMat, screening and relaxations of candidate slabs, 3 runs (at most 112 atoms): from 44 s (1 face) to 8.4 min (12 faces) on 16 vCPUs (AMD EPYC), summing to 11 min.", "r²SCAN relaxation in a fixed cell (32 atoms, 24 k-points, cell with vacuum, 5 steps): 61 s on 16 vCPUs (AMD EPYC).", "r²SCAN relaxation in a fixed cell (24 atoms, 32 k-points, cell with vacuum, 4 steps): 1.7 min on 4 vCPUs (Intel Xeon 6975P-C).", "r²SCAN single point, 4 runs: from 35 s (8 atoms, 1,080 k-points) to 4.1 min (24 atoms, 72 k-points, cell with vacuum) on 4 vCPUs, summing to 8.3 min.", "r²SCAN relaxation in a fixed cell, 3 runs (cell with vacuum): from 28 s (16 atoms, 64 k-points, 5 steps) to 69 s (24 atoms, 32 k-points, 6 steps) on 16 vCPUs (Intel Xeon), summing to 2.2 min.", "r²SCAN single point, 4 runs: from 24 s (16 atoms, 567 k-points) to 48 s (24 atoms, 72 k-points, cell with vacuum) on 16 vCPUs (Intel Xeon), summing to 2.1 min.", "r²SCAN single point (8 atoms, 1,008 k-points): 24 s on 4 vCPUs (Intel Xeon).", "Together these used 5.0 vCPU-hours.", "These runs were for 5 cuts of its faces together."]}}